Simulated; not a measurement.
{"formula": "Ba3SrRe2O9", "space_group": "P6_3/m", "property": "refractive index and optical absorption", "method": {"name": "r²SCAN by independent particles, moved to HSE06's gap, without excitons, local fields, phonons or spin–orbit coupling", "program": "dft", "known_error": "In our test on PbTe, whose gap spin–orbit coupling nearly closes, this method falsely made it a solar cell of 28% efficiency."}, "notes": ["Spin–orbit coupling, which is left out, may change the gap and this spectrum.", "The onsets share the error of HSE06's gap. In our one test on a magnet of a 4d or 5d metal HSE06's gap was about 2 eV wider than the measured one, and in 44 magnetic insulators of 3d metals it missed by 0.7 eV on average.", "The remaining notes are on the crystal's structure and ground state.", "The ground state's band edges weren't searched for again with spin–orbit coupling, so its gap with that may be too wide. The ground state's two gaps alone don't show whether spin–orbit coupling has inverted the bands.", "With spin–orbit coupling a gap in r²SCAN is usually too narrow, unless the bands are inverted, so it needn't be nearer the real one than the gap without.", "The magnetic orders were compared without spin–orbit coupling, which is strong on Re, and can change which is lowest.", "r²SCAN can choose the wrong magnetic order, or give one to a crystal that really has none."], "caution": "Some of these results are doubtful; see the notes after them.", "values": {"refractive_index_at_long_wavelengths": 2.61, "electronic_permittivity": 6.8, "refractive_index_at_589_nm": 1.0, "refractive_index_at_589_nm_by_polarisation": {"across c": 1.36, "along c": 0.02}, "birefringence_at_long_wavelengths": 0.947, "birefringence_at_589_nm": 1.812, "abbe_number": null, "onset_of_direct_absorption_at_1_per_μm_eV": 1.37, "onset_above_band_gap_eV": 0.06, "onset_of_direct_absorption_at_10_per_μm_eV": 1.44, "efficiency_of_an_ideal_solar_cell_0.5_μm_thick_by_direct_absorption_percent": 28.7}, "structure": {"cell": {"a": 6.062, "c": 14.604}, "sites": [["Ba", "2a", 0, 0, 0.25], ["Ba", "4f", "1/3", "2/3", 0.1086], ["Sr", "2b", 0, 0, 0], ["Re", "4f", "1/3", "2/3", 0.668], ["O", "6h", 0.4665, 0.0073, 0.25], ["O", "12i", 0.1457, 0.3642, 0.6]], "relaxed_in": "r²SCAN", "starting_structure": "a guess, made by putting other elements into another crystal's structure, and relaxing or resizing it with learned potentials"}, "ground_state": {"method": "r²SCAN", "program": "dft", "energy_above_hull_meV_per_atom": 15, "magnetic_order": "antiferromagnetic"}, "notes_on_the_results": {"notes": ["Spin–orbit coupling takes much of r²SCAN's gap, so this spectrum, which lacks it, may be far from the real one.", "Every transition is moved up by 1.14 eV, which makes the least direct gap 1.36 eV, as in HSE06. The band gap in HSE06 is 1.31 eV, and without phonons nothing is absorbed between the two.", "The transition across r²SCAN's least direct gap is weak: its Kane energy 2|p|²/m is 0.01 eV, as a mean over polarisations (0.00 across c and 0.04 along c). No transition at that point up to 3.0 eV higher has a mean Kane energy of 1 eV. But absorption is strong just above that gap, so the transition across the least direct gap doesn't describe the edge.", "Some polarisation reaches 1 per μm at 1.36 eV, and at 1.59 eV all of them do, a spread of 0.23 eV. By axis, it is first reached at 1.52 eV across c and 1.36 eV along c.", "Up to 8 eV, the mean ε₂, smoothed by 0.1 eV, has peaks of 11 at 1.6 eV, 0.77 at 3.1 eV, 8.3 at 4.9 eV and 1.8 at 6.7 eV.", "Light of 589 nm lies above the direct gap, so the index there is the real part of a complex one, which we haven't tested and which can change fast with the wavelength. The mean index rises by 0.5402 from 656 to 486 nm, for an Abbe number of 0.1, which doesn't count, since the crystal absorbs at or near those wavelengths.", "Sunlight (AM1.5G) offers 35.7 mA/cm² above the band gap of 1.31 eV, of which a film 500 nm thick on a mirror, with no reflection at its front, absorbs 30.9. With only the radiative loss of a perfect absorber with that gap, a film's efficiency would be 28.7%. That is as uncertain as the absorption near the edge.", "The shift exceeds the gap that it corrects, so the strength of the absorption near the edge is uncertain. Where that absorption is strong, the index is uncertain too, even at long wavelengths. In a magnet one shift for all transitions is crude, and those within an ion's own shell, which colour many such crystals, are missing. Its magnetic order, with its orbitals, has less symmetry than the given structure, and so adds to any difference between polarisations. Domains, or warmth, would average that part out. If p, d or f levels of Re form a band edge, spin–orbit coupling mixes them, which can brighten a weak or forbidden transition, though not one that parity forbids, and can shrink the spread between polarisations.", "The order of its spins splits polarisations that the given structure makes alike, so the spread of the onsets is unsure, and the birefringence may owe something to that order.", "HSE06 can hold up moments and open a false gap in a compound of a 4d or 5d metal that is really a metal, as many ruthenates and molybdates are.", "The remaining notes are on the crystal's structure and ground state.", "Without a U, the gap in r²SCAN of a compound with moments on an open d shell can be several times too narrow."]}, "run_times": {"this_property": ["HSE06 single point with band energies, 2 runs (60 atoms, 6 k-points, bands at 7 k-points, spin-polarised): 3.1 to 4.5 min each on 32 vCPUs (Intel Xeon).", "PBEsol+U single point, with its SCF unconverged, 2 runs (60 atoms, 4 k-points, spin-polarised): 2.8 to 5.2 min each on 4 vCPUs (AMD EPYC).", "PBEsol+U single point (60 atoms, 4 k-points, spin-polarised): 3.0 min on 16 vCPUs (AMD EPYC).", "PBEsol+U single point, 2 runs (60 atoms, 4 k-points, spin-polarised): 71 to 75 s each on 4 vCPUs (AMD EPYC).", "PBEsol+U search for the lowest filling of the orbitals (60 atoms, 4 k-points, spin-polarised, light settings): 16 min on 16 vCPUs (AMD EPYC).", "PBEsol+U single point (60 atoms, 4 k-points, spin-polarised): 25 s on 4 vCPUs (AMD EPYC).", "r²SCAN single point with independent-particle optics (60 atoms, 54 k-points, 559 bands, k·p interpolation between the k-points, spin-polarised): 7.3 min on 16 vCPUs (Intel Xeon).", "r²SCAN single point with independent-particle optics (60 atoms, 54 k-points, 1 k-point for the optics, 189 empty bands, spin-polarised): 14 min on 16 vCPUs (Intel Xeon).", "Together these used 15 vCPU-hours."]}}